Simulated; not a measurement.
{"formula": "Y2InGe2", "space_group": "Cmmm", "property": "Bader charges", "method": {"name": "r²SCAN, with Bader's analysis of the density", "program": "our DFT code", "known_error": "In our tests on over 100 crystals, our DFT code's and VASP's mean charges of an element differed by 0.01 e in the median, and by about 0.3 e at most, in perchlorates, where our DFT code's match a calculation with all the electrons."}, "notes": ["A Bader charge is not an oxidation state: in a salt it's usually smaller, and in an alloy it also counts how the atoms share the space.", "Our own script averages the atoms' charges, and gives any maximum of the density on a bond between two like atoms of a non-metal or metalloid to those atoms.", "Electrons between the atoms, as in an electride, count as an atom's unless the density has a maximum there."], "caution": "The crystal's structure or ground state is in some doubt; see the notes after the results.", "values": {"mean_charges_e": {"Y": 1.56, "In": -0.79, "Ge": -1.16}, "mean_basin_volumes_Å3": {"Y": 17.4, "In": 33.9, "Ge": 24.3}}, "structure": {"cell": {"a": 3.867, "b": 14.712, "c": 4.121}, "sites": [["Y", "4i", 0, 0.1361, 0], ["In", "2c", 0.5, 0, 0.5], ["Ge", "4j", 0, 0.3054, 0.5]], "relaxed_in": "r²SCAN", "starting_structure": "a calculated one from the Alexandria database"}, "ground_state": {"method": "r²SCAN", "program": "our DFT code", "energy_above_hull_meV_per_atom": 77, "magnetic_order": "none"}, "notes_on_the_results": {"notes": ["The remaining notes are on the crystal's structure and ground state.", "The crystal lies 77 meV per atom above another structure of this formula, one from the Materials Project in space group P4/mbm."]}, "run_times": {"this_property": ["Our DFT code, r²SCAN single point with Bader charges (5 atoms, 800 k-points): 22 s on 4 vCPUs (Intel Xeon)."]}}